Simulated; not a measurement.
{"subject": "A step of wet etching: the Si–C bond of Si(OH)₃–C(SiH₃)₃, attacked in water by HF, with 3 further water molecules", "context": "The cluster is a free molecule that stands for one site of SiC or SiCO, with no lattice to hold it. The etchant is met in dilute HF. Clusters and etchants are crossed systematically, so this needn't be a workable etch, and one step's rate isn't a film's etch rate.", "cluster_smiles": "O[Si:1](O)(O)[C:2]([SiH3])([SiH3])[SiH3]", "etchant_smiles": "[FH:3]", "numbered_atoms": "1 is the centre, 2 leaves it, and 3 or an atom like it attacks. Protons on N, O, S and halogens are free to move, so the names are of the starting forms.", "total_charge": 0, "method": {"search": "A learned potential (OrbMol-v2), with a correction for the solvent that we fitted to DFT, searched at random for the complexes, intermediates and saddles, with protons passing directly or by way of the other molecules. It kept only paths on which the named etchant breaks the named bond, though a water may bind the centre too, and which leave the cluster's other bonds whole. So an attack by another of the molecules, on another bond or on a capping group may be faster. Most of that search ran on a quicker network that we taught to copy the potential, which then refined the lowest. All structures are closed shells, so no path by way of radicals, or of the solid's own electrons and holes, was searched.", "structures_and_vibrations": "B3LYP-D4 in PySCF, in a C-PCM continuum of water with SMD's radii (but at least 2 Å for metals), then converged the lowest candidates, followed each saddle downhill to both its ends by relaxations in short steps, and gave the vibrations, by differences of its forces. Its basis is def2-SVP on H to F, and def2-TZVP on heavier atoms without the main groups' f functions, with diffuse functions on N, chalcogens and halogens. Every structure, vibration and energy here is from DFT or beyond. ", "energies": "Final energies are single points by PySCF, in the def2-TZVPD basis with density fitting, in SMD's continuum of water at 25 °C, with SMD18's radii for Br and I and at least 2 Å for each metal. Elements past Kr have def2's scalar-relativistic core potentials, and there is no other relativity, no spin–orbit coupling and no counterpoise correction. The second continuum is C-PCM, with 1.2 times the van der Waals radii (1.32 Å for H, and at least 2.4 Å for metals) and no surface tensions. The values in a vacuum are on the same structures. There most ions with two or more negative charges don't bind their last electrons, which only the basis holds in. CCSD(T) is a composite estimate of its basis limit in a vacuum, with ωB97M-V's solvation energy added: Hartree–Fock in quadruple zeta, MP2's correlation extrapolated from triple and quadruple zeta (both by PySCF), and Psi4's DLPNO-CCSD(T) less its local MP2 in triple zeta, with its normal cut-offs, but for a tight one on pairs and looser ones on triples. The bases are jun-cc-pV(n+d)Z for H, B to F and Al to Cl, cc-pwCVnZ for the d block, and aug-cc-pwCVnZ less its highest diffuse shell for the heavier p block, with core potentials from Cu on. The d block's outer cores and the heavier p block's d shells are correlated, and other cores are frozen. On 14 small reactions of ours, the local approximation was 0.014 eV (0.6% of their mean size) from canonical CCSD(T) on average, and at most 0.04 eV (3%), and bound every complex a little too weakly.", "charges_and_bond_orders": "Charges, Wiberg's bond orders (both in intrinsic atomic orbitals) and frontier levels are ωB97M-V's in SMD. Atoms are numbered by their lines in that point's own structure, and angles are in degrees.", "free_energies": "A free energy adds to each method's energy the zero-point and thermal terms of a rigid rotor and harmonic oscillator, with Grimme's free-rotor entropy for soft modes, at 1 mol/L. Each state is the lowest arrangement that was found for it, with no symmetry number or entropy of conformers, so values are for one bond. Changes of conformer and of hydrogen bonds, the moves of protons away from an intermediate's centre or within the reactants' and products' complexes, and a metal's uptake of water are all taken to be fast.", "barriers_and_rates": "The barrier is the largest rise in free energy along the path, from the separate reactants, their complex, or any intermediate that is reached before that rise's top. B3LYP-D4, with estimated thermal terms, judges which minima off the path are so reached. But where such a minimum seemed deep enough to raise the barrier, and its way in lay within about 30 kJ/mol of that top, ωB97M-V at 25 °C settles it for all methods. Every method's barrier is along the path that is lowest by ωB97M-V, which needn't be its own lowest. Rates are Eyring's, with no tunnelling or recrossing. The continuum is that of pure water at 25 °C at every temperature, which is a rough stand-in for a hot or concentrated bath, and its own entropy is counted in the energy. Bringing molecules together costs a gas's entropy here, so a barrier from the separate reactants probably grows too fast with temperature, by roughly 15 kJ/mol in 100 K, and these rates give no reliable activation energy."}, "known_errors": "These calculations missed their check against measurements, in every method. On 31 measured rates of molecules in water, ωB97M-V's barriers are 13 kJ/mol (17%) off on average, which is over a hundredfold in rate. It orders 49 of 53 clearly different pairs of molecules' rates rightly, but its differences are about as far off as the measured ones are large. Against 19 etch rates of Si, Ge and their compounds, each taken as one site's barrier, it's 27 kJ/mol (30%) off, and orders only 16 of 21 clear pairs rightly, so it doesn't predict selectivities. Its 22 activation energies are 30 kJ/mol (51%) too low on average. No molecule tested an oxidation, fluoride's attack on Si, or any bond of Si or Ge but Si–O, and nothing tested HfO₂, ZrO₂, a low-k film or any III–V compound but AlN. In our own tests, three new searches in place of the one, with an earlier and less thorough way of following them up, moved 102 barriers by 4 kJ/mol (6%) on average, 13 of them by over 10, and by at most 26. Converging and vibrating the structures again in a triple-zeta basis on every atom moved 21 smaller cases' barriers by 1.2 kJ/mol (1.4%) on average, and by at most 4. The forces leave out the grid's response. Adding it, on a finer grid, moved 34 structures' free energies by 0.3 kJ/mol on average (0.4% of a typical barrier), and by at most 3.", "separate_reactants": {"about": "The zero of every level is the cluster alone at 1 mol/L, and the etchant together with its waters at 1 mol/L, each in the continuum.", "cluster": {"centre": "Si2", "centre's_charge": 1.84, "centre's_neighbours": [{"atoms": "Si2–C5", "group": "C(Si)(Si)(Si), which leaves", "length_ang": 1.853, "bond_order": 0.73, "charge": -1.47}, {"atoms": "Si2–O1", "group": "OH", "length_ang": 1.639, "bond_order": 0.76, "charge": -0.9, "hydrogen_bonds_accepted": 0, "angle_from_the_leaving_atom": 107}, {"atoms": "Si2–O3", "group": "OH", "length_ang": 1.646, "bond_order": 0.74, "charge": -0.9, "hydrogen_bonds_accepted": 0, "angle_from_the_leaving_atom": 112}, {"atoms": "Si2–O4", "group": "OH", "length_ang": 1.642, "bond_order": 0.75, "charge": -0.91, "hydrogen_bonds_accepted": 0, "angle_from_the_leaving_atom": 113}], "highest_filled_eV": -10.714, "lowest_empty_eV": 0.751}, "etchant_with_its_waters": {"molecules": "HF + 3 H₂O", "highest_filled_eV": -11.694}}, "mechanism": "associative: the centre takes a new group, and the bond breaks afterwards", "lowest_path_found": [{"point": "the reactants' complex", "molecules": "Si₄CH₁₂O₃ + HF + 3 H₂O", "free_energy_at_25_C_kJ_per_mol": {"ωB97M-V": 17.9, "PBE0-D3(BJ)": 12.9, "r²SCAN-D4": 11.6, "LC-ωPBE-D3(BJ)": 17.9, "ωB97M-V in C-PCM": 17.3}, "energy_without_thermal_terms_by_ωB97M-V_kJ_per_mol": -37.6, "centre": "Si2", "centre's_charge": 1.82, "centre's_neighbours": [{"atoms": "Si2–C5", "group": "C(Si)(Si)(Si), which leaves", "length_ang": 1.854, "bond_order": 0.74, "charge": -1.46}, {"atoms": "Si2–O1", "group": "OH", "length_ang": 1.63, "bond_order": 0.78, "charge": -0.92, "hydrogen_bonds_accepted": 0, "angle_from_the_leaving_atom": 109}, {"atoms": "Si2–O3", "group": "OH", "length_ang": 1.663, "bond_order": 0.7, "charge": -0.87, "hydrogen_bonds_accepted": 1, "angle_from_the_leaving_atom": 111}, {"atoms": "Si2–O4", "group": "OH", "length_ang": 1.634, "bond_order": 0.78, "charge": -0.92, "hydrogen_bonds_accepted": 0, "angle_from_the_leaving_atom": 108}]}, {"point": "saddle 1", "what": "Between the two ends of its descents, Si2–F9 forms.", "unstable_mode_per_cm": "163i", "that_mode_mostly_changes": ["Si2–F9"], "free_energy_at_25_C_kJ_per_mol": {"ωB97M-V": 72.7, "PBE0-D3(BJ)": 76.3, "r²SCAN-D4": 66.4, "LC-ωPBE-D3(BJ)": 78.1, "ωB97M-V in C-PCM": 83.4}, "energy_without_thermal_terms_by_ωB97M-V_kJ_per_mol": -1.4, "centre": "Si2", "centre's_charge": 1.79, "centre's_neighbours": [{"atoms": "Si2–C5", "group": "C(Si)(Si)(Si), which leaves", "length_ang": 1.909, "bond_order": 0.67, "charge": -1.44}, {"atoms": "Si2–O1", "group": "OH", "length_ang": 1.675, "bond_order": 0.69, "charge": -0.87, "hydrogen_bonds_accepted": 1, "angle_from_the_leaving_atom": 98}, {"atoms": "Si2–O3", "group": "OH", "length_ang": 1.658, "bond_order": 0.74, "charge": -0.89, "hydrogen_bonds_accepted": 0, "angle_from_the_leaving_atom": 98}, {"atoms": "Si2–O4", "group": "OH", "length_ang": 1.683, "bond_order": 0.68, "charge": -0.87, "hydrogen_bonds_accepted": 1, "angle_from_the_leaving_atom": 99}, {"atoms": "Si2–F9", "group": "F", "length_ang": 2.114, "bond_order": 0.27, "charge": -0.68, "hydrogen_bonds_accepted": 1, "angle_from_the_leaving_atom": 180}]}, {"point": "intermediate 1", "what": "an adduct", "molecules": "Si₄CH₁₂O₃F⁻ + H₃O⁺ + 2 H₂O", "free_energy_at_25_C_kJ_per_mol": {"ωB97M-V": 39.8, "PBE0-D3(BJ)": 41.4, "r²SCAN-D4": 35.0, "LC-ωPBE-D3(BJ)": 42.3, "ωB97M-V in C-PCM": 45.7}, "energy_without_thermal_terms_by_ωB97M-V_kJ_per_mol": -23.3, "centre": "Si2", "centre's_charge": 1.82, "centre's_neighbours": [{"atoms": "Si2–C5", "group": "C(Si)(Si)(Si), which leaves", "length_ang": 1.904, "bond_order": 0.67, "charge": -1.45}, {"atoms": "Si2–O1", "group": "OH", "length_ang": 1.795, "bond_order": 0.5, "charge": -0.83, "hydrogen_bonds_accepted": 1, "angle_from_the_leaving_atom": 94}, {"atoms": "Si2–O3", "group": "OH", "length_ang": 1.682, "bond_order": 0.72, "charge": -0.91, "hydrogen_bonds_accepted": 0, "angle_from_the_leaving_atom": 120}, {"atoms": "Si2–O4", "group": "OH", "length_ang": 1.698, "bond_order": 0.67, "charge": -0.86, "hydrogen_bonds_accepted": 1, "angle_from_the_leaving_atom": 117}, {"atoms": "Si2–F9", "group": "F", "length_ang": 1.763, "bond_order": 0.45, "charge": -0.65, "hydrogen_bonds_accepted": 0, "angle_from_the_leaving_atom": 92}], "imaginary_modes_counted_as_real_per_cm": ["48i"]}, {"point": "held point 1", "what": "No lower saddle was found for this part, in which Si2–C5 breaks. In its place this is the structure relaxed with Si2–C5 held apart, from which DFT falls to the bonded side when it's let go.", "force_left_on_that_bond_eV_per_ang": 0.1, "free_energy_at_25_C_kJ_per_mol": {"ωB97M-V": 108.6, "PBE0-D3(BJ)": 101.8, "r²SCAN-D4": 91.5, "LC-ωPBE-D3(BJ)": 122.1, "ωB97M-V in C-PCM": 118.8}, "energy_without_thermal_terms_by_ωB97M-V_kJ_per_mol": 57.3, "centre": "Si2", "centre's_charge": 2.0, "centre's_neighbours": [{"atoms": "Si2–C5", "group": "C(Si)(Si)(Si), which leaves", "length_ang": 3.467, "bond_order": 0.04, "charge": -1.56}, {"atoms": "Si2–O1", "group": "OH", "length_ang": 1.618, "bond_order": 0.79, "charge": -0.89, "hydrogen_bonds_accepted": 0, "angle_from_the_leaving_atom": 77}, {"atoms": "Si2–O3", "group": "OH", "length_ang": 1.633, "bond_order": 0.74, "charge": -0.87, "hydrogen_bonds_accepted": 1, "angle_from_the_leaving_atom": 76}, {"atoms": "Si2–O4", "group": "OH", "length_ang": 1.631, "bond_order": 0.74, "charge": -0.87, "hydrogen_bonds_accepted": 1, "angle_from_the_leaving_atom": 77}, {"atoms": "Si2–F9", "group": "F", "length_ang": 1.605, "bond_order": 0.62, "charge": -0.59, "hydrogen_bonds_accepted": 0, "angle_from_the_leaving_atom": 179}]}, {"point": "intermediate 2", "what": "an intermediate with the bond broken and a new group on the centre", "molecules": "SiH₃O₃F + Si₃CH₉⁻ + H₃O⁺ + 2 H₂O", "free_energy_at_25_C_kJ_per_mol": {"ωB97M-V": 100.7, "PBE0-D3(BJ)": 88.9, "r²SCAN-D4": 75.8, "LC-ωPBE-D3(BJ)": 112.1, "ωB97M-V in C-PCM": 112.0}, "energy_without_thermal_terms_by_ωB97M-V_kJ_per_mol": 50.8, "centre": "Si2", "centre's_charge": 2.01, "centre's_neighbours": [{"atoms": "Si2–C5", "group": "C(Si)(Si)(Si), which leaves", "length_ang": 4.751, "bond_order": 0, "charge": -1.51}, {"atoms": "Si2–O1", "group": "OH", "length_ang": 1.634, "bond_order": 0.74, "charge": -0.88, "hydrogen_bonds_accepted": 1, "angle_from_the_leaving_atom": 100}, {"atoms": "Si2–O3", "group": "OH", "length_ang": 1.615, "bond_order": 0.77, "charge": -0.9, "hydrogen_bonds_accepted": 1, "angle_from_the_leaving_atom": 58}, {"atoms": "Si2–O4", "group": "OH", "length_ang": 1.62, "bond_order": 0.79, "charge": -0.9, "hydrogen_bonds_accepted": 0, "angle_from_the_leaving_atom": 67}, {"atoms": "Si2–F9", "group": "F", "length_ang": 1.608, "bond_order": 0.62, "charge": -0.58, "hydrogen_bonds_accepted": 0, "angle_from_the_leaving_atom": 152}]}, {"point": "saddle 2", "what": "Between the two ends of its descents, H27 moves from O10 to C5, H30 moves from O11 to O12 and H31 moves from O12 to O10.", "unstable_mode_per_cm": "114i", "that_mode_mostly_changes": ["O10–H31"], "free_energy_at_25_C_kJ_per_mol": {"ωB97M-V": 105.1, "PBE0-D3(BJ)": 96.7, "r²SCAN-D4": 84.6, "LC-ωPBE-D3(BJ)": 117.8, "ωB97M-V in C-PCM": 123.0}, "energy_without_thermal_terms_by_ωB97M-V_kJ_per_mol": 57.1, "centre": "Si2", "centre's_charge": 2.01, "centre's_neighbours": [{"atoms": "Si2–C5", "group": "C(Si)(Si)(Si), which leaves", "length_ang": 4.888, "bond_order": 0, "charge": -1.52}, {"atoms": "Si2–O1", "group": "OH", "length_ang": 1.649, "bond_order": 0.69, "charge": -0.86, "hydrogen_bonds_accepted": 1, "angle_from_the_leaving_atom": 95}, {"atoms": "Si2–O3", "group": "OH", "length_ang": 1.596, "bond_order": 0.84, "charge": -0.95, "hydrogen_bonds_accepted": 0, "angle_from_the_leaving_atom": 65}, {"atoms": "Si2–O4", "group": "OH", "length_ang": 1.621, "bond_order": 0.78, "charge": -0.9, "hydrogen_bonds_accepted": 0, "angle_from_the_leaving_atom": 66}, {"atoms": "Si2–F9", "group": "F", "length_ang": 1.608, "bond_order": 0.62, "charge": -0.59, "hydrogen_bonds_accepted": 0, "angle_from_the_leaving_atom": 159}], "other_changing_bonds": [{"atoms": "O10–H27", "length_ang": 1.033, "bond_order": 0.67}, {"atoms": "O10–H31", "length_ang": 2.734, "bond_order": 0}, {"atoms": "O11–H30", "length_ang": 1.063, "bond_order": 0.58}, {"atoms": "O12–H30", "length_ang": 1.433, "bond_order": 0.24}]}, {"point": "the products' complex", "molecules": "SiH₃O₃F + Si₃CH₁₀ + 3 H₂O", "free_energy_at_25_C_kJ_per_mol": {"ωB97M-V": -75.4, "PBE0-D3(BJ)": -69.4, "r²SCAN-D4": -79.0, "LC-ωPBE-D3(BJ)": -66.6, "ωB97M-V in C-PCM": -69.8}, "energy_without_thermal_terms_by_ωB97M-V_kJ_per_mol": -127.1, "centre": "Si2", "centre's_charge": 2.0, "centre's_neighbours": [{"atoms": "Si2–C5", "group": "CH(Si)(Si)(Si), which leaves", "length_ang": 3.941, "bond_order": 0, "charge": -1.25}, {"atoms": "Si2–O1", "group": "OH", "length_ang": 1.622, "bond_order": 0.76, "charge": -0.91, "hydrogen_bonds_accepted": 1}, {"atoms": "Si2–O3", "group": "OH", "length_ang": 1.608, "bond_order": 0.81, "charge": -0.94, "hydrogen_bonds_accepted": 0}, {"atoms": "Si2–O4", "group": "OH", "length_ang": 1.629, "bond_order": 0.76, "charge": -0.91, "hydrogen_bonds_accepted": 0}, {"atoms": "Si2–F9", "group": "F", "length_ang": 1.613, "bond_order": 0.61, "charge": -0.59, "hydrogen_bonds_accepted": 0}]}], "barrier": {"at_25_C_kJ_per_mol": {"ωB97M-V": 108.6, "PBE0-D3(BJ)": 101.8, "r²SCAN-D4": 91.5, "LC-ωPBE-D3(BJ)": 122.1, "ωB97M-V in C-PCM": 123.0}, "range_over_the_methods_kJ_per_mol": 31.5, "that_range_as_percent_of_ωB97M-V's_barrier": 29, "by_ωB97M-V_it_runs": "from the separate reactants to held point 1", "its_parts_by_ωB97M-V_kJ_per_mol": {"energy_in_a_vacuum": 96.1, "the_continuum": -38.8, "zero_point_energy": 3.2, "thermal_enthalpy": 0.1, "minus_T_times_entropy": 48.0}, "the_same_rise_by_the_structures'_B3LYP-D4_kJ_per_mol": 116.8}, "rates": [{"celsius": 25, "barrier_by_ωB97M-V_kJ_per_mol": 108.6, "log10_of_the_rate_per_second_with_1_mol_per_L_of_etchant": {"ωB97M-V": -6.2, "PBE0-D3(BJ)": -5.0, "r²SCAN-D4": -3.2, "LC-ωPBE-D3(BJ)": -8.6, "ωB97M-V in C-PCM": -8.8}, "log10_of_the_dilute_rate_constant_from_the_separate_reactants_by_ωB97M-V_L_per_mol_s": -6.2}, {"celsius": 80, "barrier_by_ωB97M-V_kJ_per_mol": 118.8, "log10_of_the_rate_per_second_with_1_mol_per_L_of_etchant": {"ωB97M-V": -4.7, "PBE0-D3(BJ)": -3.7, "r²SCAN-D4": -2.2, "LC-ωPBE-D3(BJ)": -6.7, "ωB97M-V in C-PCM": -6.8}}], "net_reaction": {"about": "That bond's reaction with the neutral reagent, between separate molecules in the continuum with no explicit water, each at 1 mol/L but for water, which is pure. Against eight measured equilibria, ωB97M-V's net reactions are 28 kJ/mol (109%) too favourable for the four in which HF replaces a borate's OH, and 6 (47%) off on average for the rest. Against the NBS tables (Wagman et al., J. Phys. Chem. Ref. Data 11, Suppl. 2, 1982), ωB97M-V in SMD hydrates a lone HF 14 kJ/mol (43%) too weakly, and a water 4 kJ/mol (16%) too strongly, which by itself makes the side with HF too high.", "smiles": "F + O[Si](O)(O)C([SiH3])([SiH3])[SiH3] >> O[Si](O)(O)F + [SiH3]C([SiH3])[SiH3]", "free_energy_at_25_C_kJ_per_mol": {"ωB97M-V": -120.9, "PBE0-D3(BJ)": -114.3, "r²SCAN-D4": -128.4, "LC-ωPBE-D3(BJ)": -109.3, "CCSD(T)": -124.5, "ωB97M-V in C-PCM": -121.2}, "energy_without_thermal_terms_by_ωB97M-V_kJ_per_mol": -103.5}, "other_saddles_or_held_points": {"about": "These are the structures' own B3LYP-D4 energies, with no thermal terms, above the reactants' complex. None is on the paths above.", "list": [{"between": ["the reactants' complex", "an adduct"], "is_a_saddle": true, "energy_kJ_per_mol": 69.5, "changing_bonds_ang": ["Si–F 2.06", "F–H 1.36", "O–H 1.45", "O–H 1.06", "O–H 1.06"]}, {"between": ["the reactants' complex", "an adduct"], "is_a_saddle": true, "energy_kJ_per_mol": 71.5, "changing_bonds_ang": ["Si–O 2.35"]}, {"between": ["the products' complex", "an adduct"], "is_a_saddle": true, "energy_kJ_per_mol": 117.9, "changing_bonds_ang": ["Si–C 2.96", "O–H 1.52", "O–H 1.03"]}, {"between": ["the products' complex", "intermediate 1"], "is_a_saddle": true, "energy_kJ_per_mol": 123.4, "changing_bonds_ang": ["Si–C 2.85"]}]}, "starts_in_the_search": 8446, "doubts": ["Some of these results are doubtful; see the notes after them."], "series": ["Si(OH)₃ bound to a bridging C, in which what changes is the group that leaves", "Si(OH)₃–C(SiH₃)₃ with each etchant"], "structures_ang": {"the separate cluster": ["O 1.341 -2.068 0.549", "Si 0.714 -1.128 -0.639", "O -0.301 -1.959 -1.632", "O 1.968 -0.658 -1.590", "C -0.135 0.292 0.194", "Si -1.154 -0.308 1.666", "Si 1.130 1.556 0.805", "Si -1.292 1.155 -1.026", "H 1.812 -2.882 0.313", "H -1.130 -2.315 -1.277", "H 1.786 -0.210 -2.430", "H -1.830 -1.589 1.341", "H -2.193 0.704 1.991", "H -0.293 -0.500 2.860", "H 1.585 2.416 -0.316", "H 2.306 0.883 1.409", "H 0.499 2.422 1.835", "H -2.561 0.399 -1.166", "H -1.604 2.519 -0.529", "H -0.648 1.272 -2.358"], "the reactants' complex": ["O -0.131 1.367 0.167", "Si 0.020 -0.256 0.128", "O -1.269 -0.786 -0.779", "O 1.423 -0.763 -0.539", "C -0.071 -0.913 1.859", "Si 0.984 0.141 3.015", "Si 0.554 -2.693 1.919", "Si -1.853 -0.885 2.483", "F 1.651 -0.616 -3.183", "O -2.090 0.667 -2.974", "O 1.178 2.973 -1.609", "O 0.404 1.336 -3.650", "H 0.350 1.943 -0.475", "H -1.351 -1.736 -0.957", "H 1.537 -0.737 -1.520", "H 0.252 1.366 3.425", "H 2.258 0.533 2.363", "H 1.305 -0.640 4.238", "H 0.043 -3.352 3.149", "H 2.036 -2.735 1.947", "H 0.066 -3.458 0.744", "H -2.537 0.370 2.088", "H -1.857 -0.976 3.966", "H -2.613 -2.040 1.941", "H 0.691 2.000 -2.974", "H 1.079 0.276 -3.417", "H -2.631 1.414 -2.675", "H 2.138 3.018 -1.471", "H 0.877 3.896 -1.617", "H -1.892 0.150 -2.159", "H -0.553 1.136 -3.435"], "saddle 1": ["O -0.300 -1.260 0.924", "Si -0.412 -0.690 -0.648", "O -1.497 -1.405 -1.678", "O 0.984 -0.007 -1.295", "C -1.377 0.919 -0.294", "Si -0.270 2.354 0.193", "Si -2.314 1.467 -1.830", "Si -2.626 0.655 1.082", "F 0.650 -2.477 -1.038", "O 3.005 -0.164 0.545", "O 3.016 -2.600 -0.042", "O 1.580 -0.250 2.662", "H 0.058 -2.161 0.957", "H -1.194 -2.270 -1.996", "H 1.493 -0.640 -1.827", "H -1.072 3.392 0.899", "H 0.335 3.006 -0.999", "H 0.823 1.947 1.108", "H -2.672 2.908 -1.706", "H -1.497 1.326 -3.061", "H -3.586 0.721 -2.006", "H -1.997 0.743 2.425", "H -3.673 1.714 1.024", "H -3.321 -0.652 0.964", "H 2.109 -2.634 -0.475", "H 2.510 -0.133 1.453", "H 2.330 0.135 -0.124", "H 3.116 -1.190 0.318", "H 3.654 -2.848 -0.728", "H 0.772 -0.531 2.170", "H 1.370 0.626 3.024"], "intermediate 1": ["O -0.842 1.406 0.440", "Si -0.200 1.150 -1.216", "O -0.111 2.822 -1.374", "O -1.590 0.251 -1.591", "C 1.323 0.180 -0.611", "Si 0.868 -1.636 -0.465", "Si 1.871 0.793 1.082", "Si 2.746 0.327 -1.837", "F 0.289 0.985 -2.902", "O -0.830 -1.563 3.467", "O -2.238 -0.020 1.872", "O -3.258 -1.285 -0.132", "H 0.110 -1.357 3.334", "H 0.209 3.108 -2.241", "H -1.578 -0.073 -2.504", "H 2.034 -2.419 0.031", "H -0.248 -1.850 0.486", "H 0.478 -2.203 -1.781", "H 3.277 0.368 1.332", "H 1.855 2.274 1.177", "H 1.072 0.226 2.195", "H 2.978 1.734 -2.250", "H 4.007 -0.138 -1.194", "H 2.566 -0.518 -3.043", "H -1.004 2.335 0.658", "H -0.912 -2.500 3.227", "H -1.684 -0.625 2.458", "H -2.729 -0.595 1.192", "H -1.589 0.601 1.262", "H -2.695 -0.734 -0.738", "H -4.175 -1.043 -0.335"], "held point 1": ["O -2.014 1.637 -0.629", "Si -0.462 1.210 -0.796", "O -0.195 -0.233 -1.511", "O 0.476 1.481 0.511", "C -1.654 -1.083 1.516", "Si -1.774 0.098 2.870", "Si -0.221 -2.171 1.436", "Si -3.144 -1.515 0.600", "F 0.115 2.245 -1.878", "O 1.894 -0.391 -3.298", "O 3.194 1.250 0.162", "O 3.428 1.342 -2.337", "H -2.659 0.999 -0.270", "H -0.209 -1.042 -0.964", "H 0.139 1.263 1.403", "H -2.952 1.008 2.725", "H -1.861 -0.423 4.275", "H -0.576 1.015 2.945", "H 0.196 -2.456 0.015", "H 0.983 -1.570 2.088", "H -0.325 -3.549 2.025", "H -4.239 -2.259 1.308", "H -3.861 -0.296 0.077", "H -2.842 -2.345 -0.607", "H 3.664 1.975 0.605", "H 3.125 2.210 -2.659", "H 1.116 -0.431 -2.693", "H 2.241 1.366 0.390", "H 3.330 1.333 -1.288", "H 2.294 -1.275 -3.275", "H 2.792 0.605 -2.746"], "intermediate 2": ["O 1.538 -0.282 2.768", "Si 0.051 -0.923 2.552", "O -0.849 0.214 1.841", "O 0.021 -2.363 1.812", "C -0.321 -0.601 -2.173", "Si -1.236 0.098 -3.580", "Si -0.046 -2.392 -2.173", "Si 1.002 0.424 -1.464", "F -0.545 -1.252 4.009", "O -2.242 -0.407 -0.134", "O 2.184 2.288 1.965", "O -0.260 2.692 1.754", "H 2.221 -0.788 3.237", "H -1.470 -0.035 1.023", "H -2.860 0.301 -0.373", "H -2.476 -0.680 -3.890", "H -1.675 1.504 -3.317", "H -0.514 0.180 -4.896", "H 0.965 -2.953 -3.131", "H 0.451 -2.877 -0.841", "H -1.293 -3.168 -2.451", "H 0.524 1.787 -1.079", "H 2.199 0.691 -2.334", "H 1.575 -0.192 -0.230", "H 2.626 2.783 2.674", "H 0.259 -2.451 0.871", "H -1.555 -0.469 -0.920", "H -0.621 3.167 2.525", "H 2.121 1.357 2.285", "H 0.799 2.633 1.860", "H -0.574 1.713 1.810"], "saddle 2": ["O 1.622 -0.233 2.803", "Si 0.265 -1.162 2.685", "O -0.930 -0.198 2.249", "O 0.486 -2.513 1.818", "C -0.287 -0.553 -2.133", "Si -1.186 0.274 -3.475", "Si -0.237 -2.363 -2.156", "Si 1.163 0.296 -1.449", "F -0.017 -1.718 4.167", "O -2.136 -0.213 -0.002", "O 1.791 2.218 1.996", "O -0.495 2.823 1.199", "H 2.476 -0.636 3.030", "H -1.404 -0.236 1.342", "H -2.572 0.642 -0.141", "H -2.512 -0.367 -3.742", "H -1.469 1.710 -3.163", "H -0.527 0.320 -4.826", "H 0.598 -3.033 -3.211", "H 0.326 -2.917 -0.880", "H -1.589 -2.983 -2.309", "H 0.919 1.756 -1.247", "H 2.435 0.248 -2.251", "H 1.560 -0.259 -0.120", "H 2.044 2.784 2.749", "H 0.538 -2.484 0.845", "H -1.466 -0.311 -0.783", "H -0.973 3.364 1.850", "H 1.749 1.257 2.329", "H 0.817 2.500 1.675", "H -0.991 1.986 1.150"], "the products' complex": ["O -0.812 -1.597 0.781", "Si -1.094 -0.789 2.159", "O -1.657 0.684 1.841", "O 0.177 -0.745 3.177", "C 0.863 1.071 -0.712", "Si 0.621 1.709 -2.458", "Si 2.074 -0.360 -0.615", "Si 1.222 2.431 0.528", "F -2.181 -1.610 3.021", "O -2.870 1.263 -0.428", "O 0.586 -3.831 0.732", "O -2.069 -1.056 -1.620", "H -0.290 -2.452 0.787", "H -0.116 0.651 -0.423", "H 0.969 -0.250 2.914", "H 0.220 0.600 -3.363", "H 1.874 2.311 -2.982", "H -0.445 2.745 -2.490", "H 1.608 -1.502 -1.439", "H 3.405 0.064 -1.123", "H 2.246 -0.817 0.787", "H 2.471 3.150 0.160", "H 1.404 1.868 1.891", "H 0.112 3.417 0.565", "H 1.524 -3.648 0.904", "H -1.418 -0.993 -2.335", "H -2.119 0.914 0.980", "H 0.328 -4.460 1.425", "H -1.553 -1.309 -0.821", "H -2.480 2.046 -0.847", "H -2.600 0.497 -0.996"]}, "notes_on_the_results": {"doubts": ["The highest point of the climb is held point 1, and no saddle, so the barrier is only a rough one."]}, "run_times": ["search by a learned potential (OrbMol-v2) plus a model of solvation (31 atoms): 1,135 s on 32 vCPUs (AMD EPYC).", "convergence of saddles, with the descents to their ends, by B3LYP-D4 in C-PCM water, in PySCF, 10 runs (31 atoms): 131 to 2,492 s each on 16 vCPUs (AMD EPYC, Intel Xeon).", "relaxation of the lowest candidates by B3LYP-D4 in C-PCM water, in PySCF, 4 runs (31 atoms): 510 to 705 s each on 16 vCPUs (AMD EPYC, Intel Xeon).", "vibrations by B3LYP-D4 in C-PCM water, in PySCF, 7 runs (31 atoms): 602 to 1,148 s each on 32 vCPUs (AMD EPYC, Intel Xeon).", "def2-TZVPD single points in PySCF, in four functionals in SMD water, and in ωB97M-V also in C-PCM and a vacuum, 9 runs (31 atoms): 558 to 959 s each on 8 vCPUs (AMD EPYC, Intel Xeon).", "search by a learned potential (OrbMol-v2) plus a model of solvation, 3 runs (11 to 20 atoms): 22 to 285 s each on 16 vCPUs (AMD EPYC).", "relaxation of the lowest candidates by B3LYP-D4 in C-PCM water, in PySCF (20 atoms): 179 s on 8 vCPUs (AMD EPYC).", "vibrations by B3LYP-D4 in C-PCM water, in PySCF (20 atoms): 254 s on 16 vCPUs (AMD EPYC).", "relaxation of the lowest candidates by B3LYP-D4 in C-PCM water, in PySCF, 4 runs (2 to 14 atoms): 12 to 117 s each on 4 vCPUs (AMD EPYC).", "vibrations by B3LYP-D4 in C-PCM water, in PySCF, 4 runs (2 to 14 atoms): 7 to 395 s each on 4 vCPUs (AMD EPYC).", "search by a learned potential (OrbMol-v2) plus a model of solvation, 2 runs (2 to 8 atoms): 11 to 142 s each on 4 vCPUs (AMD EPYC).", "def2-TZVPD single points in PySCF, in four functionals in SMD water, and in ωB97M-V also in C-PCM and a vacuum, 5 runs (2 to 20 atoms): 11 to 415 s each on 4 vCPUs (AMD EPYC)."]}